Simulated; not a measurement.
{"formula": "Ca0.125Sr0.875SiO3", "space_group": "P-1", "property": "random alloy", "of": {"alloy": "Ca1-xSrxSiO3", "x": 0.875}, "method": {"name": "r²SCAN on a special quasirandom cell of 120 atoms, at 0 K and without the entropy of mixing; the gap is HSE06's without spin–orbit coupling, self-consistent on one k-point, plus what a dense mesh adds in the end members, and with degenerate band edges averaged", "program": "The DFT code, and icet 4.0 for the arrangement"}, "notes": ["In our tests two codes' mixing energies differed by up to 1.3 meV per atom, which here would be 0.06 eV in the interaction parameter.", "The cell holds only 3 Ca atoms, so it is a rough stand-in for a random alloy, above all for the bowing.", "Ca could take 3 kinds of site, and which it prefers wasn't sought.", "The formation energy is relative to fcc Sr (ferromagnetic in r²SCAN, unlike the real metal; the moments lower that metal by about 8 meV per Sr atom), fcc Ca, diamond Si and O₂ molecules."], "caution": "Some of these results are doubtful; see the notes after them.", "structure": {"cell": {"a": 6.906, "b": 6.924, "c": 9.667, "alpha": 69.41, "beta": 83.31, "gamma": 75.53}, "sites": [[{"Ca": 0.125, "Sr": 0.875}, "2i", 0.0796, 0.4119, 0.3378], [{"Ca": 0.125, "Sr": 0.875}, "2i", 0.2393, 0.2519, -0.0022], [{"Ca": 0.125, "Sr": 0.875}, "2i", 0.4145, 0.7698, 0.3482], ["Si", "2i", 0.0424, 0.0192, 0.7039], ["Si", "2i", 0.2691, 0.7699, 0.979], ["Si", "2i", 0.3842, 0.6641, 0.7066], ["O", "2i", 0.0352, 0.7388, 0.3951], ["O", "2i", 0.133, 0.6024, 0.0562], ["O", "2i", 0.136, -0.0051, 0.8621], ["O", "2i", 0.1386, 0.1013, 0.2613], ["O", "2i", 0.2332, 0.8958, 0.6211], ["O", "2i", 0.2713, 0.4755, 0.7382], ["O", "2i", 0.3829, 0.8373, 0.0831], ["O", "2i", 0.4256, 0.3721, 0.4013], ["O", "2i", 0.4407, 0.6871, 0.8611]], "relaxed_in": "r²SCAN", "starting_structure": "one between the relaxed CaSiO3 and SrSiO3, both begun in the structure of CaSiO3, which is a measured one from the Crystallography Open Database"}, "values": {"band_gap_eV": 6.21, "band_gap_with_spin_orbit_eV": 6.21, "gap_type": null, "valence_top_at": "Γ", "conduction_bottom_at": "Γ", "bowing_at_this_x_eV": 0.26, "end_members_gaps_in_this_structure_eV": {"CaSiO3": 6.59, "SrSiO3": 6.19}, "mixing_energy_meV_per_atom": 1.5, "interaction_parameter_eV_per_shared_site": 0.068, "formation_energy_eV_per_atom": -3.254, "density_g_per_cm3": 3.75, "volume_Å3_per_atom": 13.96, "volume_above_vegards_law_percent": 0.0}, "ground_state": {"method": "r²SCAN", "program": "dft", "energy_above_hull_meV_per_atom": 17}, "notes_on_the_results": {"notes": ["The direct and indirect gaps are too close to tell which is the smaller.", "Among measured and predicted phases the hull is of SrSiO3 (C2/c) and another form of CaSiO3 (P-1), and lies 16 meV per atom below the end members in this structure, from which the mixing energy is taken.", "The structure is the supercell's average, in CaSiO3's symmetry, and the atoms lie up to 0.19 Å from its sites. A learned potential took the relaxation's first steps, and DFT finished it."], "on_the_method": {"known_error": "In our tests on 19 crystals other than halides to which it gave over 6 eV, HSE06 missed the measured gap, mostly an edge of absorption, by 0.65 eV on average, and was usually too narrow."}}, "run_times": {"this_property": ["The learned potential PET-MAD, first guess at the structure, which DFT may not use, 2 runs (30 atoms): 12 to 17 s each on 4 vCPUs.", "r²SCAN single point, 2 runs (30 atoms): 14 s (120 k-points) and 31 s (32 k-points, spin-polarised) on 16 vCPUs.", "r²SCAN relaxation (30 atoms, 32 k-points, 5 steps): 8 s on 16 vCPUs (AMD EPYC).", "r²SCAN single point with band energies, 2 runs (30 atoms, 32 k-points): 6 s (bands at 15 k-points) and 13 s (bands at 104 k-points) on 16 vCPUs (AMD EPYC).", "r²SCAN single point, 4 runs (30 atoms): from 13 s (24 k-points, spin-polarised) to 42 s (120 k-points) on 16 vCPUs (Intel Xeon), summing to 85 s.", "r²SCAN relaxation, 2 runs (5 steps): 7 s (30 atoms, 24 k-points) and 85 s (120 atoms, 2×2×2 k-mesh) on 16 vCPUs.", "r²SCAN single point with band energies, 3 runs: from 7 s (30 atoms, 24 k-points, bands at 45 k-points) to 53 s (30 atoms, 24 k-points, bands at 104 k-points) on 16 vCPUs, summing to 1.8 min.", "r²SCAN single point with band energies, 2 runs (30 atoms, 4 k-points, bands at 4 k-points): 10 to 11 s each on 4 vCPUs (Intel Xeon).", "The learned potential PET-MAD, relaxations of the shaken end members, with the choice of their supercell (120 atoms): 80 s on 4 vCPUs (Intel Xeon).", "HSE06 single point with band energies, 4 runs (30 atoms, bands at 4 k-points): from 38 s (18 k-points) to 77 s (4 k-points) on 16 vCPUs (Intel Xeon), summing to 3.6 min.", "icet and the learned potential PET-MAD, search for a special quasirandom structure, and its relaxation to start DFT from (120 atoms): 59 s on 4 vCPUs (Intel Xeon).", "r²SCAN+SOC single point with band energies, 2 runs (30 atoms, 4 k-points, bands at 4 k-points): 14 to 21 s each on 16 vCPUs (Intel Xeon).", "HSE06 single point with unfolded bands (120 atoms, 1 k-point, bands at 4 k-points): 26 min on 16 vCPUs (Intel Xeon).", "Together these used 9.9 vCPU-hours.", "Its runs, timed or not, include those on its pure end members."]}}